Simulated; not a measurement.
{"formula": "Cs3Bi2Br9", "space_group": "P-3m1", "property": "the band gap in LAK, TASK, mTASK or HLE17, semilocal stand-ins for a hybrid", "method": {"name": "a meta-GGA made for gaps, starting from the crystal as relaxed in r²SCAN+rVV10", "program": "VASP 6.6.1", "settings": {"functional": "LAK"}, "run_in": "LAK", "in_general": "Each meta-GGA is self-consistent on the ground state's structure and magnetic order, without spin–orbit coupling. Against measured gaps, our mean signed errors for s–p semiconductors and for insulators over 4.5 eV were: TASK +0.1 and −0.5 eV, mTASK +0.4 and +0.5, LAK −0.2 and −2.4, HLE17 −0.3 and −1.7, and r²SCAN −0.6 and −2.5. All were low for oxides with empty d shells, and TASK averaged −0.7 in oxides and fluorides. VASP gives the levels, and our own scripts find the band edges. Any check in GPAW calls Libxc through a wrapper of our own for LAK and HLE17, and makes some of its PAW files afresh."}, "structure": {"cell": {"a": 7.896, "c": 9.798}, "sites": [["Cs", "1a", 0, 0, 0], ["Cs", "2d", "1/3", "2/3", 0.336], ["Bi", "2d", "1/3", "2/3", 0.8068], ["Br", "3e", 0.5, 0, 0], ["Br", "6i", 0.1638, 0.8362, 0.6593]], "relaxed_in": "r²SCAN+rVV10", "starting_structure": "a measured one from the Crystallography Open Database"}, "values": {"band_gap_in_LAK_in_eV": 3.01, "excess_of_the_least_direct_gap_over_the_band_gap_in_LAK_in_eV": 0.02}, "notes_on_the_results": {"notes": ["Band gap in LAK, by VASP, on the structure that r²SCAN+rVV10 gave: 3.01 eV, indirect, from a point near k = (0.11, 0.11, 0) to Γ. At their nearest, the two edges' k-points lie 0.18 Å⁻¹ apart. The least direct gap is 3.03 eV, at Γ. Here k is in the reciprocal axes of the conventional cell.", "Band gap in r²SCAN+rVV10 itself, by our DFT code in the ground state: 2.76 eV, indirect, from a point near k = (0.11, 0.11, 0) to Γ."]}, "run_times": {"this_calculation": ["VASP, LAK ground state and band-edge search (14 atoms, 18 k-points): 9.3 min on 16 vCPUs (AMD EPYC)."]}}